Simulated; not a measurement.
{"series": "dissociative adsorption, as the site's atoms change (reaction: SiCl₄(g) → SiCl₃* + Cl*; crystal: Ge; face: (001)-2×1; cover of the other sites: H; site: the two atoms of one dimer)", "what_changes": "the site's atoms", "about": "These values are gathered from the members' own records, and the series may have further members that aren't given here. A pair of members is compared in the methods that have both. The methods disagree on it if two put it in opposite orders, each by more than any stated margin, and it's otherwise too close to tell if one is within that margin. Signs are counted likewise. A percentage is null where the mean size is within the margin. Agreement between methods doesn't show that they're right.", "quantities": [{"quantity": "the barrier from the lowest earlier minimum on the surface to the saddle, in eV"}, {"quantity": "the largest rise on the whole way from the reactants to the products, any desorption included, in eV"}, {"quantity": "the saddle's energy from the gas, in eV"}, {"quantity": "the adsorption energy, in eV", "methods_and_checks": ["Plane-wave PAW DFT on slabs in the DFT code, with no zero-point terms. A learned potential proposed the structures, r²SCAN+rVV10 converged them, and any other method is a single point on those. This sort of step missed our check against measurements. Against 3 measured activation energies of hydrides' and HCl's sticking on Si(001) and Ge(001), with zero-point terms added and the lowest of our mechanisms for each, r²SCAN+rVV10 was off by 0.33 eV on average (98% of their mean size), and too low in each. On the same structures the error was 0.26 eV (77%) in HSE06-D3(BJ), 0.21 eV (62%) in rev-vdW-DF2, 0.19 eV (57%) in RPBE. An apparent activation energy of sticking is only a rough measure of the saddle's energy from the gas. RPBE has no dispersion term, so can put a state that dispersion binds, as it does a large adsorbed molecule, far too high. The methods' agreement is therefore also counted without it. A value “on a cluster” is a hybrid's on the slab, corrected to the named method on a cluster that is cut from it, and so isn't independent of that hybrid's."], "members": [{"member": "at the two atoms of one dimer (bare Ge and bare Ge)", "r²SCAN+rVV10": -0.43, "HSE06-D3(BJ)": -0.62, "rev-vdW-DF2": -0.4, "RPBE": 0.29, "ωB97M-V on a cluster": -0.59}, {"member": "at the two atoms of one dimer (bare Ge and bare Sn)", "note": "Its own record lists a doubt. Its reaction energy is for the product in which SiCl₃ goes to the Ge atom and Cl to the Sn atom, and its other values are for a path on which SiCl₃ goes to the Sn atom and Cl to the Ge atom.", "r²SCAN+rVV10": -0.44, "HSE06-D3(BJ)": -0.63, "rev-vdW-DF2": -0.4, "RPBE": 0.31, "ωB97M-V on a cluster": -0.6}], "agreement": {"margin": 0.03, "all methods but RPBE and ωB97M-V on a cluster": {"on_each_member's_sign": {"agree": 2, "disagree": 0}, "on_each_pair's_order": {"agree": 0, "disagree": 0, "too_close_to_tell": 1}}, "all methods": {"on_each_member's_sign": {"agree": 0, "disagree": 2}, "on_each_pair's_order": {"agree": 0, "disagree": 0, "too_close_to_tell": 1}}, "HSE06-D3(BJ) against r²SCAN+rVV10": {"on_each_member's_sign": {"agree": 2, "disagree": 0}, "on_each_pair's_order": {"agree": 0, "disagree": 0, "too_close_to_tell": 1}, "mean_difference": -0.19, "mean_absolute_difference_as_percent_of_the_mean_size": 43.7, "mean_absolute_difference_in_changes_between_members_as_percent_of_their_mean_size": null}, "rev-vdW-DF2 against r²SCAN+rVV10": {"on_each_member's_sign": {"agree": 2, "disagree": 0}, "on_each_pair's_order": {"agree": 0, "disagree": 0, "too_close_to_tell": 1}, "mean_difference": 0.035, "mean_absolute_difference_as_percent_of_the_mean_size": 8.0, "mean_absolute_difference_in_changes_between_members_as_percent_of_their_mean_size": null}, "RPBE against r²SCAN+rVV10": {"on_each_member's_sign": {"agree": 0, "disagree": 2}, "on_each_pair's_order": {"agree": 0, "disagree": 0, "too_close_to_tell": 1}, "mean_difference": 0.735, "mean_absolute_difference_as_percent_of_the_mean_size": 169.0, "mean_absolute_difference_in_changes_between_members_as_percent_of_their_mean_size": null}, "ωB97M-V on a cluster against r²SCAN+rVV10": {"on_each_member's_sign": {"agree": 2, "disagree": 0}, "on_each_pair's_order": {"agree": 0, "disagree": 0, "too_close_to_tell": 1}, "mean_difference": -0.16, "mean_absolute_difference_as_percent_of_the_mean_size": 36.8, "mean_absolute_difference_in_changes_between_members_as_percent_of_their_mean_size": null}}}, {"quantity": "the reaction energy, in eV", "methods_and_checks": ["Plane-wave PAW DFT on slabs in the DFT code, with no zero-point terms. A learned potential proposed the structures, r²SCAN+rVV10 converged them, and any other method is a single point on those. This sort of step missed our check against measurements. Against 3 measured activation energies of hydrides' and HCl's sticking on Si(001) and Ge(001), with zero-point terms added and the lowest of our mechanisms for each, r²SCAN+rVV10 was off by 0.33 eV on average (98% of their mean size), and too low in each. On the same structures the error was 0.26 eV (77%) in HSE06-D3(BJ), 0.21 eV (62%) in rev-vdW-DF2, 0.19 eV (57%) in RPBE. An apparent activation energy of sticking is only a rough measure of the saddle's energy from the gas. RPBE has no dispersion term, so can put a state that dispersion binds, as it does a large adsorbed molecule, far too high. The methods' agreement is therefore also counted without it. A value “on a cluster” is a hybrid's on the slab, corrected to the named method on a cluster that is cut from it, and so isn't independent of that hybrid's."], "members": [{"member": "at the two atoms of one dimer (bare Ge and bare Ge)", "r²SCAN+rVV10": -1.79, "HSE06-D3(BJ)": -2.05, "rev-vdW-DF2": -1.49, "RPBE": -0.71, "ωB97M-V on a cluster": -1.94}, {"member": "at the two atoms of one dimer (bare Ge and bare Sn)", "note": "Its own record lists a doubt. Its reaction energy is for the product in which SiCl₃ goes to the Ge atom and Cl to the Sn atom, and its other values are for a path on which SiCl₃ goes to the Sn atom and Cl to the Ge atom.", "r²SCAN+rVV10": -1.69, "HSE06-D3(BJ)": -1.93, "rev-vdW-DF2": -1.34, "RPBE": -0.55}], "agreement": {"margin": 0.03, "all methods but RPBE and ωB97M-V on a cluster": {"on_each_member's_sign": {"agree": 2, "disagree": 0}, "on_each_pair's_order": {"agree": 1, "disagree": 0}}, "all methods": {"on_each_member's_sign": {"agree": 2, "disagree": 0}, "on_each_pair's_order": {"agree": 1, "disagree": 0}}, "HSE06-D3(BJ) against r²SCAN+rVV10": {"on_each_member's_sign": {"agree": 2, "disagree": 0}, "on_each_pair's_order": {"agree": 1, "disagree": 0}, "mean_difference": -0.25, "mean_absolute_difference_as_percent_of_the_mean_size": 14.4, "mean_absolute_difference_in_changes_between_members_as_percent_of_their_mean_size": 20.0}, "rev-vdW-DF2 against r²SCAN+rVV10": {"on_each_member's_sign": {"agree": 2, "disagree": 0}, "on_each_pair's_order": {"agree": 1, "disagree": 0}, "mean_difference": 0.325, "mean_absolute_difference_as_percent_of_the_mean_size": 18.7, "mean_absolute_difference_in_changes_between_members_as_percent_of_their_mean_size": 50.0}, "RPBE against r²SCAN+rVV10": {"on_each_member's_sign": {"agree": 2, "disagree": 0}, "on_each_pair's_order": {"agree": 1, "disagree": 0}, "mean_difference": 1.11, "mean_absolute_difference_as_percent_of_the_mean_size": 63.8, "mean_absolute_difference_in_changes_between_members_as_percent_of_their_mean_size": 60.0}}}]}